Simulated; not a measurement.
{"step": "CH2OH* → CHOH* + H*", "face": "Ni₂Al₃(10-11)", "about": "Part of a network of reactions for the thermal atomic layer deposition of Ni2Al3 on itself. The slab was cut from the crystal at rev-vdW-DF2's lattice (a = 4.023, c = 4.895 Å), and is 8.5 Å thick, with its lowest 56% of atoms held and Al outermost. In rev-vdW-DF2 it had the lowest surface energy of 27 endings of 9 low-index faces that aren't polar, each in its smallest cell, at chemical potentials midway between those of the film's equilibria with its two neighbouring solids. In rev-vdW-DF2's tests of this slab with Cl, CO and an adatom, a finer k-mesh than the energies' moved an energy of adsorption by up to 0.01 eV (0.9%), a wider cell (where the site was the same) by 0.01 eV (0.9%), and more held layers by 0.04 eV (2.9%), where the percentages are of those energies' mean size.", "method": "Plane-wave PAW DFT in our DFT code. rev-vdW-DF2 made the structures and vibrations, from starts that learned potentials proposed, and r²SCAN+rVV10, optB88-vdW and RPBE are single points on those structures. optB88-vdW is close kin to rev-vdW-DF2, so their agreement shows little, and RPBE has no dispersion, so it binds large fragments too weakly. A star marks what is adsorbed. Each fragment is alone in its cell on a clean face, where a film that grows is crowded and rough. Energies are electronic, with no zero-point energy unless they say so. The slab is Al60Ni30, with its lowest 50 atoms held, in a cell of 1.21 nm² by 25 Å, with a dipole correction. Its k-mesh is 2×2 shifted for structures and 3×3 for energies, which are extrapolated from a Gaussian smearing of 0.2 eV. Each energy had a search for lower electronic states. rev-vdW-DF2's also tested for a magnet, and the other methods have spin only where it found one. Wavenumbers are with the slab held still, so by the reduced mass the stretch of a bond to one of its atoms is too low, by up to about half where that atom is much the lighter. Reactants and products are each at their lowest found, and apart, from runs that aren't among those timed here. Atoms count as bonded within 1.22 times the sum of their covalent radii plus 0.1 Å, and hollows of different stacking aren't told apart.", "search": "The learned potential PET-MAD began 18 scans and 40 guesses with the bonds half made, and refined the lowest, which it also tried at 24 other places. Another learned potential climbed from 32 copies of the lowest tops. DFT tried 4 of the lowest paths, and a lower one may exist. Moves between sites and conformers are taken to be faster than the step. One calculator jumped between all these structures, which is the likely cause of any warning on its trajectory's energy.", "known_errors": ["Against 15 barriers of small molecules on Ru, Rh, Ir and NiAl, derived from measurements (three are those of functionals that match molecular beams, one of them RPBE), the mean absolute error was 0.41 eV (46% of the mean size) in rev-vdW-DF2, 0.50 (55%) in r²SCAN+rVV10, 0.35 (39%) in optB88-vdW and 0.16 (18%) in RPBE. On average rev-vdW-DF2 put the 7 from the gas 0.56 eV (77%) too low, the 5 splittings on the surface 0.29 eV (31%) too low and the 3 recombinations 0.28 eV (22%) too high. In rev-vdW-DF2, 29 differences between them of over 0.2 eV (0.87 on average) were 58% off, and 86% had the right sign. So rev-vdW-DF2 missed our pass mark (0.2 eV and 25%, with differences under 50% off and 85% right in sign). RPBE met it. Trends between faces are barely tested. No measured case had a halogen, a precursor or a large ligand, or was on Mo or a silicide.", "A random 162 steps were searched again on PET-MAD alone, about three times as hard and from another seed. In rev-vdW-DF2 its top was over 0.1 eV lower (about 14% of a typical barrier) in 24, and that much higher in 11. Only 10 of the lower ones were converged saddles that lead to the products, and those were at most 0.5 eV lower.", "As a test of the program alone, VASP made r²SCAN+rVV10 single points on the same structures for 1099 steps of smaller fragments without spin. Its barriers differed from our DFT code's by a mean 0.004 eV (0.6% of their mean size), and by at most 0.03."], "outcome": "The top is a saddle that was converged on DFT's forces, with a negative curvature along its mode. DFT relaxations from its two sides gave the structures before and after it. Those could stop at 0.05 eV/Å, so either may be a shelf and no true minimum.", "top_above_the_reactants_eV": {"rev-vdW-DF2": 1.63, "r²SCAN+rVV10": 1.83, "optB88-vdW": 1.63, "RPBE": 1.55, "range": "0.28 eV, 17% of their mean size (0.20 eV without RPBE)"}, "reaction_energy_eV": {"rev-vdW-DF2": 0.43, "r²SCAN+rVV10": 0.54, "optB88-vdW": 0.36, "RPBE": 0.45, "range": "0.18 eV, 40% of their mean size (0.18 eV without RPBE)", "signs": "agree"}, "rates": {"about": "By transition-state theory, at kT/h over the highest in free energy of the top and the two sides, with no tunnelling, diffusion or count of equivalent paths. Where two fragments meet, a constant is per site, and is to be multiplied by both coverages. The adsorbate's atoms vibrate harmonically on a rigid slab, with imaginary modes and those under 50 cm⁻¹ raised to that, which understates the entropy of what is loosely bound.", "°C": [200, 300, 400], "forward": {"rev-vdW-DF2_zero_point_change_to_the_top_eV": -0.17, "rev-vdW-DF2_prefactor_over_the_top_at_300_°C_per_s": "2.3e+13", "log10_rate_constant_per_s": {"rev-vdW-DF2": [-2.3, 0.5, 2.5], "r²SCAN+rVV10": [-4.3, -1.2, 1.0], "optB88-vdW": [-2.3, 0.5, 2.5], "RPBE": [-1.3, 1.3, 3.1], "range": [3.0, 2.5, 2.1], "range_without_RPBE": [2.0, 1.7, 1.5]}}, "backward": {"rev-vdW-DF2_zero_point_change_to_the_top_eV": -0.02, "rev-vdW-DF2_prefactor_over_the_top_at_300_°C_per_s": "4.3e+13", "log10_rate_constant_per_s": {"rev-vdW-DF2": [0.9, 3.2, 4.8], "r²SCAN+rVV10": [0.0, 2.4, 4.1], "optB88-vdW": [0.2, 2.6, 4.3], "RPBE": [2.1, 4.2, 5.6], "range": [2.1, 1.8, 1.5], "range_without_RPBE": [0.9, 0.8, 0.7]}}}, "in_rev-vdW-DF2": {"apart": {"CH2OH*": "C to 1 Al; O to 1 Al", "CHOH*": "C to 2 Al; O to 1 Al", "H*": "H to 1 Al"}, "along_the_path": {"before": {"eV_against_the_top_on_the_structures_mesh": -1.24, "parting_C1–H3_Å": 1.1, "bonded": "C to 1 Al; O to 1 Al"}, "top": {"eV_against_the_top_on_the_structures_mesh": 0.0, "parting_C1–H3_Å": 2.2, "bonded": "C to 1 Al; H to 1 Al"}, "after": {"eV_against_the_top_on_the_structures_mesh": -0.64, "parting_C1–H3_Å": 4.05, "bonded": "C to 2 Al; H to 1 Al"}}, "at_the_top": {"bonds_to_the_slab_Å": {"C1–Al(s)": [2.01], "H3–Al(s)": [1.64]}, "own_bonds_Å": {"C1–H2": 1.1, "C1–O4": 1.32, "O4–H5": 1.0}, "bader_charge_e": -1.08, "bader_charges_e": {"C1": 0.07, "H2": 0.05, "H3": -0.65, "O4": -1.07, "H5": 0.52}, "work_function_eV": {"clean": 3.87, "with_it": 3.99}, "largest_move_of_a_slab_atom_Å": 0.42, "wavenumbers_cm-1": "253i 74 88 238 266 459 484 589 899 1171 1223 1389 1604 2972 3206", "structure_Å": "C1 0.00 0.00 2.09; H2 -0.08 -0.95 2.64; H3 -2.15 -0.39 1.86; O4 0.01 1.00 2.96; H5 0.12 1.85 2.45; Al(s) 0.36 0.17 0.12; Al(s) -2.44 -0.59 0.26"}}, "run_times": ["a search for a fragment's poses with the learned potential PET-MAD (95 atoms): 250 s on 16 vCPUs (AMD EPYC).", "a search for a step's saddles with the learned potential PET-MAD (95 atoms): 1,460 s on 16 vCPUs (AMD EPYC).", "rev-vdW-DF2 search for a saddle and its ends in our DFT code, with the learned potential PET-MAD choosing the steps, 2 runs (95 atoms): 706 to 1,530 s each on 16 vCPUs (Intel Xeon).", "rev-vdW-DF2 relaxation of a slab in our DFT code (90 atoms): 31 s on 16 vCPUs (AMD EPYC).", "rev-vdW-DF2 single point on a slab in our DFT code, with a search for lower electronic states, 3 runs (90 to 95 atoms): 43 to 650 s each on 16 vCPUs (AMD EPYC, Intel Xeon).", "r²SCAN+rVV10 single point on a slab in our DFT code, with a search for lower electronic states, 2 runs (90 to 95 atoms): 135 to 267 s each on 16 vCPUs (AMD EPYC, Intel Xeon).", "optB88-vdW single point on a slab in our DFT code, with a search for lower electronic states, 2 runs (90 to 95 atoms): 32 to 55 s each on 16 vCPUs (AMD EPYC).", "RPBE single point on a slab in our DFT code, with a search for lower electronic states, 2 runs (90 to 95 atoms): 36 to 42 s each on 16 vCPUs (AMD EPYC).", "searches for saddles and their ends with a learned potential, and not DFT (95 atoms): 16 s on one shared H100.", "rev-vdW-DF2 force constants of an adsorbate by finite differences in our DFT code (95 atoms): 585 s on 16 vCPUs (AMD EPYC)."]}